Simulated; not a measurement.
{"reaction": "[Ti(OH)₄(H₂O)₂] + C₇H₆O₂ ⇌ [Ti(C₇H₅O₂)(OH)₃(H₂O)₂] + H₂O", "what": "Exchange of hydroxide, oxide or water for C₇H₆O₂, to give Ti(IV) with 1 × benzoate, at a net charge of 0", "ligand": {"name": "benzoate", "as_a_neutral_molecule": "C₇H₆O₂", "SMILES_without_its_movable_protons,_and_with_its_donors_numbered": "[O-:1]C(c1ccccc1)=[O:2]"}, "about": "An equilibrium in water at 25 °C and infinite dilution, of the sort that decides what wet etches, cleans and polishes dissolve and keep in solution. A complex here has one central atom, and is given in its lowest form found, with whatever number of bound waters that has. Ions and ligands are crossed to fill series, so many of these species would really precipitate, polymerise or react further, or form too slowly to be seen, and none of that is considered.", "series": ["Exchange of hydroxide, oxide or water for C₇H₆O₂, to give M(IV) with 1 × benzoate, at a net charge of 0", "Exchange of hydroxide, oxide or water for L, with a charge of 0, to give Ti(IV) with 1 × L, at a net charge of 0", "Exchange of hydroxide, oxide or water for C₇H₆O₂, to give Ti(IV) with n × benzoate, at a net charge of 0", "Exchange of hydroxide, oxide or water for C₇H₆O₂, to give Ti(IV) with 1 × benzoate, at a net charge of q"], "method": {"solvent": "There are two models of the water, both inside a continuum. The fuller one gives each solute 12 explicit outer waters, beyond any that are bound to its centre. The other has no outer waters. The continuum has no hydrogen bonds, and hydrates small or highly charged ions too weakly, so without outer waters a reaction that neutralises charge is often too favourable by many powers of ten.", "structures": "The learned potential OrbMol-v2, with a cheap continuum and corrections from DFT, searched the number of bound waters, the donors, the protons' places, the shape and the conformation. The lowest forms were then relaxed in B3LYP-D4 by PySCF, in C-PCM water with SMD's radii, with def2-SVP on H to F, def2-TZVP on heavier atoms (less the main groups' f functions), and diffuse functions on N, chalcogens and halogens. They were ranked by their free energy in ωB97M-V, the main method, less 8 kJ/mol for each bound water, which is our estimate of its gain from outer waters. The lowest was given outer waters, as were any close second and any likely form with one or two more bound waters, which may last only among outer ones. The lowest of those was then taken, by that method and the potential's vibrations, or by DFT's own where those were in doubt. It's used in every method. The model with no outer waters uses the form from which that cluster was begun, which needn't be its own lowest. Except under its clusters, a species is described below as it is with no outer waters.", "outer_waters": "The learned potential searched about 250 arrangements of the outer waters on that form, and B3LYP-D4 relaxed the whole of the likeliest cluster in which the solute keeps its protons and ligands. Its vibrations are from one-sided differences of DFT's forces, less the potential's estimate of their anharmonic error. A solute X has the chemical potential of X(H₂O)₁₂, less that of (H₂O)₁₂ at a twelfth of the liquid's concentration. One minimum so stands for the liquid's many arrangements. Bound waters may come off as it relaxes, which leaves more than 12 outer ones, and those further ones are subtracted at water's own chemical potential. The solute's conformation isn't searched again among the waters, so it may keep an inner hydrogen bond that they would really open. A free ligand, or an ion with only water's ligands, usually has the mean of two or three independent searches. Any CCSD(T) value with outer waters is ωB97M-V's, plus what CCSD(T) changes in the reaction without them, in which each proton is for this counted as H₃O⁺ less H₂O. There is none if a species has another form among the waters.", "free_energies": "All methods share the terms for nuclear motion: a rigid rotor with B3LYP-D4's unscaled harmonic vibrations, from differences of its forces, with Grimme's free-rotor entropy for modes under about 100 cm⁻¹. Small imaginary wavenumbers, which waters' nearly free turns often give, count as real. The terms include the spin's multiplicity and the symmetry number, which for a complex and its clusters is that of its donors on the nearest ideal polyhedron, halved if it's chiral and its ligand isn't. A linear complex has the whole molecule's, if that is larger. Other forms, conformers and orbital degeneracy aren't counted. Solutes are at 1 mol/L, and water is the pure liquid.", "stand_ins": "So it searched again, with a closed-shell element standing in for the centre, for the outer waters of [Ti(OH)₄(H₂O)₂], and for the outer waters of [Ti(C₇H₅O₂)(OH)₃(H₂O)₂]. DFT relaxed both results with the real element, and the second was taken if it was clearly lower or a new form.", "energies": "Final energies are single points by PySCF, in the def2-TZVPD basis with density fitting, in SMD's continuum of water at 25 °C, with SMD18's radii for Br and I and at least 2 Å for each metal. Elements past Kr have def2's scalar-relativistic core potentials, and there is no other relativity, no spin–orbit coupling and no counterpoise correction. The second continuum is C-PCM, with 1.2 times the van der Waals radii (1.32 Å for H, and at least 2.4 Å for metals) and no surface tensions. The values in a vacuum are on the same structures. There most ions with two or more negative charges don't bind their last electrons, which only the basis holds in.", "water": "With outer waters, a water molecule's chemical potential is the step from (H₂O)₁₂ to (H₂O)₁₃, by the means of about 16 searches of each. Without them, it's that of one molecule in the continuum, at 55.34 mol/L.", "properties": "Charges, spins and Wiberg's bond orders are of ωB97M-V's orbitals in SMD, in intrinsic atomic orbitals that are built on the free atoms' Hartree–Fock orbitals. The frontier levels are that calculation's too, where the lowest empty one is often a diffuse state, and the dipole is about the centre of mass.", "tests": "Of 464 species that were searched again with twice the starts, 13 came out over 14 kJ/mol lower with outer waters, which is 2.5 powers of ten in a constant, and 13 as much higher. The largest fall was 25 kJ/mol. Of 925 searches of outer waters on ions that had several, 1 ended over 25 kJ/mol above their middle one, or the lower of two. Such a stray is left out, but wouldn't be noticed in a complex with a ligand, which nearly always has only one. In 189 reactions with no outer waters, ωB97M-V/def2-QZVPPD was 2.9 kJ/mol from the main method on average (4.2% of their free energies' mean size). In 189 reactions with no outer waters, ωB97M-V by Psi4 was 0.9 kJ/mol from the main method on average (1.3% of their free energies' mean size).", "runs": "The runs below include those on rival forms, whose warnings needn't apply to the forms that are used."}, "results": [{"model": "with 12 outer waters", "equation": "[Ti(OH)₄(H₂O)₂] + C₇H₆O₂ ⇌ [Ti(C₇H₅O₂)(OH)₃(H₂O)₂] + H₂O", "known_error": "We found too few measured constants of this sort to check it. As a rough guide, this is the check of our binding constants. Against 553 binding constants that were measured, or follow from measured constants, ωB97M-V's values with 12 outer waters were 2.5 powers of ten off on average (50% of their mean size), with a mean error of +1.8.", "scatter": "Independent searches of one solute's outer waters scatter by about 6 kJ/mol, which here is a standard deviation of about 1.4 in the value.", "log₁₀ K of exchange": {"ωB97M-V": 7.6, "PBE0-D3(BJ)": 7.2, "r²SCAN-D4": 6.9}, "agreement": "The 3 methods agree in sign, and span 0.7, or 9% of ωB97M-V's value. They share the structures and the model of the water, whose errors aren't in that spread."}, {"model": "with no outer waters", "equation": "[Ti(OH)₄(H₂O)₂] + C₇H₆O₂ ⇌ [Ti(C₇H₅O₂)(OH)₃(H₂O)₂] + H₂O", "known_error": "We found too few measured constants of this sort to check it. As a rough guide, this is the check of our binding constants. Against 553 binding constants that were measured, or follow from measured constants, ωB97M-V's values with no outer waters were 9.3 powers of ten off on average (185% of their mean size), with a mean error of +9.3.", "log₁₀ K of exchange": {"ωB97M-V": 5.1, "PBE0-D3(BJ)": 5.8, "r²SCAN-D4": 5.6, "LC-ωPBE-D3(BJ)": 5.8}, "agreement": "The 4 methods agree in sign, and span 0.7, or 14% of ωB97M-V's value. They share the structures and the model of the water, whose errors aren't in that spread.", "in_another_continuum": {"ωB97M-V in C-PCM": 5.0}}], "free_energy's_parts_kJ_per_mol": {"ωB97M-V energy in a vacuum": -75.1, "ωB97M-V SMD solvation": 23.2, "B3LYP-D4 nuclear motion, with spin and symmetry": 23.1, "total with no outer waters": -28.9, "ωB97M-V change to the model with outer waters": -14.5, "total with 12 outer waters": -43.3}, "species": [{"species": "[Ti(OH)₄(H₂O)₂]", "spin": "singlet", "coordination_number": 6, "shape": "distorted octahedral", "opposite_each_other": ["H₂O and OH", "H₂O and OH", "OH and OH"], "bonds_to_the_centre": [{"donor": "OH", "B3LYP-D4_lengths_Å": [1.843, 1.851, 1.873, 1.9], "ωB97M-V_bond_orders": [0.96, 0.92, 0.86, 0.77]}, {"donor": "H₂O", "B3LYP-D4_lengths_Å": [2.32, 2.424], "ωB97M-V_bond_orders": [0.22, 0.17]}], "ωB97M-V_charges_e": {"Ti": 1.49, "OH, on average": -0.43, "H₂O, on average": 0.12}, "most_positive_proton": {"on": "O", "ωB97M-V_charge_e": 0.427, "B3LYP-D4_bond_length_Å": 0.97}, "ωB97M-V_levels_eV": {"highest filled": -10.737, "lowest empty": 0.595}, "ωB97M-V_dipole_D": 10.85, "ωB97M-V_SMD_solvation_energy_kJ_per_mol": -156.3, "B3LYP-D4_zero_point_energy_kJ_per_mol": 260.5, "symmetry_number": 2, "searched": {"relaxations by the learned potential": 264, "constitutions ranked by DFT": 17, "forms that DFT began to relax": 7}, "other_forms": [{"form": "[Ti(OH)₄]", "spin": "singlet", "shape": "tetrahedral", "donors": {"OH": 4}, "free_energy_above_it_with_no_outer_waters_kJ_per_mol": {"ωB97M-V": -23.2, "PBE0-D3(BJ)": -31.7, "r²SCAN-D4": -17.3, "LC-ωPBE-D3(BJ)": -33.4}}, {"form": "[Ti(OH)₄(H₂O)]", "spin": "singlet", "shape": "trigonal bipyramidal", "donors": {"OH": 4, "H₂O": 1}, "free_energy_above_it_with_no_outer_waters_kJ_per_mol": {"ωB97M-V": -15.1, "PBE0-D3(BJ)": -18.9, "r²SCAN-D4": -11.7, "LC-ωPBE-D3(BJ)": -19.8}}], "forms_compared_with_outer_waters": {"about": "Each is from its own search, and as DFT left it. Their free energies are by ωB97M-V and the learned potential's vibrations, and are unsure by about 10 kJ/mol. ", "forms": [{"form": "[Ti(OH)₄(H₂O)₂]", "spin": "singlet", "shape": "octahedral", "donors": {"OH": 4, "H₂O": 2}, "free_energy_kJ_per_mol": 0}, {"form": "[Ti(OH)₄(H₂O)]", "spin": "singlet", "shape": "trigonal bipyramidal", "donors": {"OH": 4, "H₂O": 1}, "free_energy_kJ_per_mol": 0}, {"form": "[Ti(OH)₄]", "spin": "singlet", "shape": "tetrahedral", "donors": {"OH": 4}, "free_energy_kJ_per_mol": 4}]}, "its_clusters_with_outer_waters": [{"hydrogen_bonds_given_to_the_outer_waters": 8, "hydrogen_bonds_taken_from_them": 6, "ωB97M-V_charge_on_them_e": 0.03, "B3LYP-D4_bonds_to_the_centre_Å": {"OH": [1.845, 1.846, 1.859, 1.969], "H₂O": [2.232, 2.536]}, "ωB97M-V_chemical_potential_less_that_with_no_outer_waters_kJ_per_mol": 7.1}, {"hydrogen_bonds_given_to_the_outer_waters": 6, "hydrogen_bonds_taken_from_them": 6, "ωB97M-V_charge_on_them_e": 0.01, "B3LYP-D4_bonds_to_the_centre_Å": {"OH": [1.823, 1.834, 1.872, 1.958], "H₂O": [2.372, 2.415]}, "ωB97M-V_chemical_potential_less_that_with_no_outer_waters_kJ_per_mol": -1.8}]}, {"species": "C₇H₆O₂", "spin": "singlet", "the_ligands'_movable_protons_are_on": {"carboxyl O": 1}, "most_positive_proton": {"on": "O", "ωB97M-V_charge_e": 0.432, "B3LYP-D4_bond_length_Å": 0.976}, "ωB97M-V_most_negative_donor's_charge_e": -0.6, "ωB97M-V_levels_eV": {"highest filled": -9.615, "lowest empty": 0.412}, "ωB97M-V_dipole_D": 3.24, "ωB97M-V_SMD_solvation_energy_kJ_per_mol": -26.5, "B3LYP-D4_zero_point_energy_kJ_per_mol": 302.0, "symmetry_number": 1, "searched": {"relaxations by the learned potential": 132, "constitutions ranked by DFT": 1, "forms that DFT began to relax": 2}, "its_clusters_with_outer_waters": [{"hydrogen_bonds_given_to_the_outer_waters": 1, "hydrogen_bonds_taken_from_them": 3, "ωB97M-V_charge_on_them_e": 0.01, "ωB97M-V_chemical_potential_less_that_with_no_outer_waters_kJ_per_mol": 5.7}, {"hydrogen_bonds_given_to_the_outer_waters": 1, "hydrogen_bonds_taken_from_them": 1, "ωB97M-V_charge_on_them_e": 0.06, "ωB97M-V_chemical_potential_less_that_with_no_outer_waters_kJ_per_mol": 15.4}, {"hydrogen_bonds_given_to_the_outer_waters": 1, "hydrogen_bonds_taken_from_them": 1, "ωB97M-V_charge_on_them_e": 0.07, "ωB97M-V_chemical_potential_less_that_with_no_outer_waters_kJ_per_mol": 18.0}]}, {"species": "[Ti(C₇H₅O₂)(OH)₃(H₂O)₂]", "spin": "singlet", "coordination_number": 6, "shape": "distorted octahedral", "opposite_each_other": ["H₂O and OH", "H₂O and OH", "OH and carboxyl O of C₇H₅O₂"], "bonds_to_the_centre": [{"donor": "carboxyl O of C₇H₅O₂", "B3LYP-D4_lengths_Å": [2.018], "ωB97M-V_bond_orders": [0.47]}, {"donor": "OH", "B3LYP-D4_lengths_Å": [1.826, 1.838, 1.846], "ωB97M-V_bond_orders": [1.01, 0.97, 0.93]}, {"donor": "H₂O", "B3LYP-D4_lengths_Å": [2.196, 2.324], "ωB97M-V_bond_orders": [0.29, 0.21]}], "ωB97M-V_charges_e": {"Ti": 1.48, "C₇H₅O₂": -0.57, "OH, on average": -0.37, "H₂O, on average": 0.11}, "most_positive_proton": {"on": "O", "ωB97M-V_charge_e": 0.429, "B3LYP-D4_bond_length_Å": 0.971}, "ωB97M-V_levels_eV": {"highest filled": -9.547, "lowest empty": 0.245}, "ωB97M-V_dipole_D": 8.02, "ωB97M-V_SMD_solvation_energy_kJ_per_mol": -128.8, "B3LYP-D4_zero_point_energy_kJ_per_mol": 504.5, "symmetry_number": 1, "searched": {"relaxations by the learned potential": 176, "constitutions ranked by DFT": 26, "forms that DFT began to relax": 9}, "other_forms": [{"form": "[Ti(C₇H₅O₂)(OH)₃(H₂O)]", "spin": "singlet", "shape": "octahedral", "donors": {"carboxyl O of C₇H₅O₂": 2, "OH": 3, "H₂O": 1}, "free_energy_above_it_with_no_outer_waters_kJ_per_mol": {"ωB97M-V": -8.1, "PBE0-D3(BJ)": -5.1, "r²SCAN-D4": -4.7, "LC-ωPBE-D3(BJ)": -8.4}}, {"form": "[Ti(C₇H₅O₂)(OH)₃]", "spin": "singlet", "shape": "trigonal bipyramidal", "donors": {"carboxyl O of C₇H₅O₂": 2, "OH": 3}, "free_energy_above_it_with_no_outer_waters_kJ_per_mol": {"ωB97M-V": -1.2, "PBE0-D3(BJ)": -4.3, "r²SCAN-D4": 2.7, "LC-ωPBE-D3(BJ)": -6.0}}], "B3LYP-D4_harmonic_wavenumbers_cm⁻¹": "20 29 36 66 75 117 130 137 151 165 176 181 202 209 215 241 254 262 271 280 294 313 412 419 448 453 468 489 555 557 578 608 628 639 644 668 688 690 702 731 841 844 867 966 976 1012 1016 1041 1041 1090 1154 1159 1181 1315 1371 1399 1470 1516 1553 1586 1611 1640 1653 3084 3182 3192 3200 3212 3214 3753 3785 3791 3803 3807 3827", "B3LYP-D4_atoms_Å": "Ti 0.000 0.000 0.000; O -0.282 1.705 1.042; C -0.991 2.779 1.034; C -0.617 3.832 2.027; C 0.494 3.657 2.868; C 0.837 4.646 3.792; C 0.072 5.814 3.884; C -1.037 5.994 3.048; C -1.381 5.007 2.122; O -1.949 2.955 0.249; H 1.087 2.745 2.793; H 1.703 4.505 4.443; H 0.340 6.587 4.609; H -1.635 6.905 3.119; H -2.244 5.142 1.469; O -0.007 -1.253 -1.328; O -0.701 -1.018 1.359; O 0.541 1.535 -1.659; O -1.972 0.565 -0.784; O 1.807 0.005 0.382; H -2.087 0.490 -1.744; H -0.358 -1.188 -2.229; H 2.159 0.568 1.089; H 1.376 1.989 -1.462; H -0.631 -0.727 2.283; H -0.114 2.244 -1.767; H -2.131 1.523 -0.533", "forms_compared_with_outer_waters": {"about": "Each is from its own search, and as DFT left it. Their free energies are by ωB97M-V and the learned potential's vibrations, and are unsure by about 10 kJ/mol. ", "forms": [{"form": "[Ti(C₇H₅O₂)(OH)₃(H₂O)₂]", "spin": "singlet", "shape": "octahedral", "donors": {"carboxyl O of C₇H₅O₂": 1, "OH": 3, "H₂O": 2}, "free_energy_kJ_per_mol": 0}, {"form": "[Ti(C₇H₅O₂)(OH)₃(H₂O)]", "spin": "singlet", "shape": "octahedral", "donors": {"carboxyl O of C₇H₅O₂": 2, "OH": 3, "H₂O": 1}, "free_energy_kJ_per_mol": 0}]}, "its_clusters_with_outer_waters": [{"hydrogen_bonds_given_to_the_outer_waters": 6, "hydrogen_bonds_taken_from_them": 5, "ωB97M-V_charge_on_them_e": 0.15, "B3LYP-D4_bonds_to_the_centre_Å": {"carboxyl O of C₇H₅O₂": [2.091], "OH": [1.822, 1.842, 1.845], "H₂O": [2.118, 2.287]}, "ωB97M-V_chemical_potential_less_that_with_no_outer_waters_kJ_per_mol": -7.8}], "the_first_cluster's_B3LYP-D4_atoms_Å": "Ti 0.000 0.000 0.000; O -0.708 1.792 0.812; C -1.598 2.680 0.620; C -1.748 3.740 1.662; C -0.937 3.729 2.809; C -1.077 4.726 3.776; C -2.028 5.739 3.605; C -2.840 5.753 2.465; C -2.701 4.758 1.496; O -2.342 2.702 -0.405; H -0.200 2.936 2.939; H -0.443 4.713 4.666; H -2.137 6.519 4.363; H -3.583 6.543 2.331; H -3.330 4.766 0.605; O 0.617 -1.366 -1.075; O -1.080 -1.027 1.048; O 0.957 1.422 -1.514; O -1.599 0.333 -1.349; O 1.500 0.216 1.048; H -1.532 0.102 -2.318; H 1.422 -1.353 -1.641; H 1.806 1.104 1.359; H 1.852 1.775 -1.283; H -1.772 -1.591 0.618; H 0.414 2.203 -1.797; H -1.999 1.230 -1.232; O -2.915 -2.584 -0.328; H -3.597 -1.978 -0.719; H -3.413 -3.248 0.172; O 1.401 -4.032 -3.362; H 1.344 -4.264 -4.301; H 0.480 -3.818 -3.096; O 3.495 2.187 -0.866; H 4.076 2.614 -1.514; H 3.798 1.245 -0.785; O -4.714 -0.897 -1.486; H -4.744 -0.022 -1.024; H -4.354 -0.703 -2.365; O -1.388 -0.556 -3.851; H -1.320 -1.480 -3.516; H -0.463 -0.295 -4.059; O -0.545 3.508 -2.391; H -1.329 3.344 -1.826; H -0.840 3.313 -3.294; O 1.269 0.303 -4.020; H 1.195 0.761 -3.147; H 1.570 0.976 -4.648; O -4.826 1.481 -0.116; H -5.525 2.077 -0.425; H -3.992 1.991 -0.218; O 2.492 2.716 1.656; H 2.912 2.733 0.767; H 1.759 3.347 1.604; O -1.029 -2.949 -2.434; H -1.787 -3.074 -1.825; H -0.418 -2.374 -1.895; O 3.804 -0.468 -0.417; H 2.989 -0.366 0.127; H 3.508 -0.940 -1.224; O 2.779 -1.665 -2.802; H 2.370 -2.528 -3.051; H 2.378 -1.004 -3.410"}], "run_times": ["a search by a learned potential (OrbMol-v2, with a cheap continuum), with single points by B3LYP-D4 in C-PCM water in PySCF, 3 runs (3 to 18 atoms): 18 to 147 s each on 8 vCPUs (AMD EPYC, Intel Xeon).", "relaxation of the likeliest forms by B3LYP-D4 in C-PCM water, in PySCF, 3 runs (15 to 27 atoms): 50 to 921 s each on 8 vCPUs (AMD EPYC, Intel Xeon).", "a search by a learned potential (OrbMol-v2, with a cheap continuum), with single points and forces by B3LYP-D4 in C-PCM water in PySCF, 2 runs (18 to 30 atoms): 146 to 1,293 s each on 8 vCPUs (AMD EPYC, Intel Xeon).", "relaxation of the likeliest forms by B3LYP-D4 in C-PCM water, in PySCF, 2 runs (3 to 15 atoms): 17 to 118 s each on 4 vCPUs (AMD EPYC).", "vibrations by B3LYP-D4 in C-PCM water, in PySCF, 4 runs (3 to 15 atoms): 5 to 366 s each on 4 vCPUs (AMD EPYC).", "def2-TZVPD single points in PySCF, in four functionals in SMD water, and in ωB97M-V also in C-PCM and a vacuum, 8 runs (3 to 21 atoms): 11 to 1,464 s each on 4 vCPUs (AMD EPYC, Intel Xeon).", "vibrations by B3LYP-D4 in C-PCM water, in PySCF, 4 runs (15 to 27 atoms): 216 to 1,299 s each on 16 vCPUs (AMD EPYC, Intel Xeon).", "a search for forms with more bound waters by a learned potential (OrbMol-v2, with a cheap continuum), with single points by B3LYP-D4 in C-PCM water in PySCF, 2 runs (18 to 30 atoms): 66 to 134 s each on 8 vCPUs (AMD EPYC, Intel Xeon).", "a search of outer waters by a learned potential (OrbMol-v2, with a cheap continuum), 13 runs (45 to 63 atoms): 400 to 1,823 s each on 32 vCPUs (AMD EPYC, Intel Xeon).", "relaxation with outer waters by B3LYP-D4 in C-PCM water, in PySCF, 21 runs (45 to 60 atoms): 397 to 1,332 s each on 16 vCPUs (AMD EPYC, Intel Xeon).", "a search of outer waters by a learned potential (OrbMol-v2, with a cheap continuum), with a closed-shell stand-in for the centre, 10 runs (45 to 63 atoms): 612 to 1,852 s each on 32 vCPUs (AMD EPYC, Intel Xeon).", "def2-TZVPD single points in PySCF, in three functionals in SMD water, 11 runs (45 to 51 atoms): 791 to 1,424 s each on 16 vCPUs (AMD EPYC, Intel Xeon).", "vibrations with outer waters by B3LYP-D4 in C-PCM water, in PySCF, 14 runs (51 to 63 atoms): 1,121 to 4,458 s each on 32 vCPUs (AMD EPYC, Intel Xeon).", "def2-TZVPD single points in PySCF, in four functionals in SMD water, and in ωB97M-V also in C-PCM and a vacuum, 3 runs (24 to 27 atoms): 653 to 1,062 s each on 8 vCPUs (AMD EPYC, Intel Xeon).", "def2-TZVPD single points in PySCF, in three functionals in SMD water, 2 runs (60 to 63 atoms): 1,157 to 1,461 s each on 32 vCPUs (AMD EPYC).", "relaxation with outer waters by B3LYP-D4 in C-PCM water, in PySCF, 2 runs (63 atoms): 1,205 to 1,354 s each on 32 vCPUs (AMD EPYC, Intel Xeon)."]}